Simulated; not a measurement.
{"formula": "RaPb(SO4)2", "space_group": "Pmc2_1", "property": "spin–orbit splittings at the band edges", "method": {"name": "r²SCAN with spin–orbit coupling", "program": "dft", "known_error": "In our tests on 11 semiconductors with no atom heavier than tellurium, r²SCAN's split-off energies were typically 5% under the measured ones (in Carrier and Wei, arXiv:cond-mat/0403409), while its gaps are usually too narrow, and its spin splittings have had only one test against measurement (Sakano et al., arXiv:1205.3005)."}, "notes": ["The bands, and so the gap, were made self-consistent with spin–orbit coupling, with no atom moved.", "Coordinates of k are in the reciprocal axes of the conventional cell.", "The remaining notes are on the crystal's structure and ground state.", "Nearly all the compounds of Ra from which the hull is built are copies of like elements' compounds, so a missing competing phase is likelier than usual.", "The gap in r²SCAN is typically 20 to 30% too narrow, by our tests.", "With spin–orbit coupling a gap in r²SCAN is usually too narrow, so it needn't be nearer the real one than the gap without."], "values": {"r²SCAN_gap_without_the_coupling_eV": 5.24, "r²SCAN_gap_with_the_coupling_eV": 4.44, "valence_top_at": "near k = (0.5, 0.43, 0)", "conduction_bottom_at": "near k = (0.49, 0.49, 0)", "valence_spin_splitting_meV": 9, "conduction_spin_splitting_meV": 3, "conduction_spin_splitting_coefficient_α_eV_Å": 0.1}, "structure": {"cell": {"a": 5.506, "b": 7.003, "c": 8.922}, "sites": [["Ra", "2a", 0, 0.0785, 0], ["Pb", "2b", 0.5, 0.404, 0.3424], ["S", "2a", 0, 0.4304, 0.6031], ["S", "2b", 0.5, 0.0548, 0.7401], ["O", "2a", 0, 0.2865, 0.7215], ["O", "2a", 0, 0.3402, 0.4524], ["O", "2b", 0.5, 0.1257, 0.5851], ["O", "2b", 0.5, 0.2106, 0.852], ["O", "4c", 0.2208, 0.4453, 0.1135], ["O", "4c", 0.2849, 0.0714, 0.265]], "relaxed_in": "r²SCAN", "starting_structure": "a guess, made by putting other elements into another crystal's structure, with its cell estimated from like compounds, by learned potentials and a fit to DFT's volumes"}, "ground_state": {"method": "r²SCAN", "program": "dft", "energy_above_hull_meV_per_atom": 9, "magnetic_order": "none"}, "notes_on_the_results": {"notes": ["Without the coupling, neither edge is a threefold level that lies clear of the other bands, so no split-off energy is given.", "Spins at the valence edge: the band's two branches lie 8.6 meV apart. The edge lies 0.065 Å⁻¹ from the zone-boundary point k = (0.5, 0.5, 0), where time reversal makes them meet, and 5.8 meV higher than the band there. The mean of the two branches is higher at the edge too, and without the coupling the edge already lies 0.06 Å⁻¹ from that point. So it has been moved by something besides the splitting, and no linear coefficient describes it. Close to that point the band's branches part by 2αk, with α of 0.13 eV Å along [0 1 0], 0.06 along [1 0 0], and next to nothing at right angles to both, which doesn't count as the edge's.", "Spins at the conduction edge: the band's two branches lie 2.7 meV apart. The edge lies 0.015 Å⁻¹ from the zone-boundary point k = (0.5, 0.5, 0), where time reversal makes them meet, and under 1 meV lower than the band there. Near that point they part by 2αk, with a linear coefficient α of 0.10 eV Å along [1 0 0], 0.07 along [0 1 0], and next to nothing at right angles to both. The spins keep mostly to one axis, along [0 1 0]. Their component along it makes up 93% of their squared length, with each direction of k weighted by its splitting squared. But the spin–orbit field that splits the branches keeps less to one axis than the spins do, since they follow it more fully along some axes than along others. The field's share, which is the largest α² over the sum of α² along α's three principal axes, is 67%, and counts as the overall share. Rashba's pattern makes up 75% of the spins' squared length, with the same weights."]}, "run_times": {"this_property": ["r²SCAN+SOC single point with band energies (24 atoms, 36 k-points, with a search for the band edges over many further k-points): 17 min on 16 vCPUs (Intel Xeon)."]}}